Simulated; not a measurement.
{"formula": "Fe2NiAuN", "space_group": "P4/mmm", "property": "magnetic ground state among collinear orders", "method": {"name": "r²SCAN", "program": "dft", "known_error": "On metals of V to Ni other than oxides and halides in our tests, it told rightly whether a magnet has a net moment or is an antiferromagnet in 82 of 96, made strong magnets' net moments 14% too large on average, and gave moments to 13 of 22 that have no magnetic order. Its competing phases and elements may have used any of our builds. Put on one zero, their energies agreed within 0.13 meV per atom in nine of ten, but about one magnetic run in fifty ended in another state."}, "notes": ["The moments are spins alone, and a site's is that within a sphere whose radius is about 0.4 of its atom's shortest bond.", "The values with spin–orbit coupling rest on a further run, with no atom moved and the spins started along c. All the others leave it out.", "Plain r²SCAN's moments in the antiferromagnetic metals that we tested were about right where the measured ones are large, but 1 to 2 μB too high where those are about 2 μB or less. Plain r²SCAN also gives moments, small or large, to many metals that have no magnetic order."], "caution": "Some of these results are doubtful; see the notes after them.", "values": {"magnetic_order": "antiferromagnetic", "kind_of_order_is_decided_in_this_method": true, "net_moment_μB_per_formula_unit": 0.0, "site_moments_μB": {"Fe": [2.72, -2.72]}, "with_spin_orbit": {"sizes_of_spin_moments_μB": {"Fe": 2.73}}, "without_it_on_the_same_k_points": {"sizes_of_spin_moments_μB": {"Fe": 2.73}}, "list_of_orders": [{"order": "the ground state's order (spins opposed in half of the Fe–Fe pairs at 2.73 Å, all of the other Fe–Fe pairs at 3.85 Å, all of the bridged Fe–Fe pairs at 3.85 Å and all of the Fe–Fe pairs at 3.89 Å)", "energy_meV_per_magnetic_atom": -9.7}, {"order": "parallel spins", "energy_meV_per_magnetic_atom": 0}, {"order": "spins opposed in half of the Fe–Fe pairs at 2.73 Å, all of the other Fe–Fe pairs at 3.85 Å, all of the bridged Fe–Fe pairs at 3.85 Å and none of the Fe–Fe pairs at 3.89 Å", "energy_meV_per_magnetic_atom": 25}]}, "structure": {"cell": {"a": 3.892, "c": 3.858}, "sites": [["Fe", "2e", 0, 0.5, 0.5], ["Ni", "1a", 0, 0, 0], ["Au", "1c", 0.5, 0.5, 0], ["N", "1b", 0, 0, 0.5]], "relaxed_in": "r²SCAN", "starting_structure": "a calculated one from the Alexandria database"}, "ground_state": {"method": "r²SCAN", "program": "dft", "energy_above_hull_meV_per_atom": 5}, "notes_on_the_results": {"notes": ["By their coarse meshes of k-points, the list's energies can be several meV off.", "Spins are opposed in half of the Fe–Fe pairs at 2.75 Å and in all at 3.86 Å. The spins form alternating (111) layers, 2.2 Å apart. The pairs that N bridges at over 140° are Fe–N–Fe at 3.89 Å (180°), all opposed.", "This is the lowest state found from nine collinear starts. The list's distances and energies, per Fe, are from rougher runs with fewer k-points, on the structure relaxed from parallel spins. With the two compared states relaxed and with the full k-points, this state lies 32 meV per Fe below parallel spins. The list leaves out further states, from +50 up.", "In its magnetic order, a distortion strains the crystal by up to 2.7%, which is averaged out in the structure that is given."]}}